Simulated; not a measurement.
{"formula": "Ba2PbTeO6", "space_group": "C2/m", "property": "band gap", "method": {"name": "HSE06, without phonons or spin–orbit coupling, but for the values that name the coupling", "program": "dft", "known_error": "In our tests on 56 compounds of Tl, Pb or Bi, HSE06 without spin–orbit coupling missed the measured gap by 0.5 eV on average, and was usually too wide."}, "notes": ["HSE06's band edges were sought on its k-mesh, at points where the ground state's bands lie at or near their edges, and where its own levels pointed to a narrower gap. So a place that symmetry doesn't fix is usually taken from those bands, and is only rough.", "The change that spin–orbit coupling makes to the gap is from HSE06 made self-consistent with it.", "In our tests on 16 gaps under 4 eV, HSE06 with the coupling was 0.2 eV narrower than measured on average, and it can be 1 eV narrower in an ionic crystal.", "Coordinates of k are in the reciprocal axes of the conventional cell."], "structure": {"cell": {"a": 10.538, "b": 6.073, "c": 6.198, "beta": 125.02}, "sites": [["Ba", "4i", 0.2474, 0, 0.7419], ["Pb", "2a", 0, 0, 0], ["Te", "2d", 0, 0.5, 0.5], ["O", "4i", 0.2816, 0, 0.2103], ["O", "8j", 0.0398, 0.2745, 0.3235]], "relaxed_in": "r²SCAN", "starting_structure": "a calculated one, made by putting other elements into a structure from the Materials Project or the Crystallography Open Database and relaxing it with the learned potential PET-OMat"}, "values": {"band_gap_eV": 2.95, "gap_type": "indirect", "valence_top_at": "zone-boundary point k = (0.5, 0.5, −0.5)", "conduction_bottom_at": "zone-boundary point k = (0, 0, 0.5)", "least_direct_gap_eV": 3.96, "least_direct_gap_at": "near k = (0.17, 0, −0.52)", "band_gap_with_spin_orbit_eV": 2.78, "least_direct_gap_with_spin_orbit_eV": 3.8}, "ground_state": {"method": "r²SCAN", "program": "dft", "energy_above_hull_meV_per_atom": 0, "band_gap_eV": 2.38, "band_gap_with_spin_orbit_eV": 2.23, "magnetic_order": "none"}, "notes_on_the_results": {"notes": ["The remaining notes are on the crystal's structure and ground state.", "An estimate puts this formula's other structure higher. It rests on a stored DFT result in the DFT code's r²SCAN+rVV10, shifted by a fit to the scale of the DFT code's r²SCAN. Only the shift depends on a structure that a learned potential relaxed."]}, "run_times": {"this_property": ["HSE06 single point with band energies, 2 runs (10 atoms): 10 s (60 k-points, bands at 7 k-points) and 11 s (3×3×3 k-mesh, bands at 3 k-points) on 16 vCPUs.", "HSE06+SOC single point with band energies (10 atoms, 3×3×3 k-mesh, bands at 3 k-points): 2.0 min on 16 vCPUs (Intel Xeon).", "Together these used 38 vCPU-minutes."]}}